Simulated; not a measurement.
{"formula": "U3TiGe5", "space_group": "P6_3/mcm", "property": "electric field gradients and quadrupole couplings", "method": {"name": "r²SCAN", "program": "dft", "known_error": "In our tests on 74 crystals, none a known magnet or with a U, 83 quadrupole couplings lay typically 10% from the measured ones, but small ones can be far off, and in four salts with nearly degenerate d orbitals Fe's Mössbauer splittings were mostly 1.6 to 3 times too large."}, "notes": ["The gradients are for atoms at rest. Vzz is the tensor's principal value of largest size. A coupling is the size of eQVzz/h, for the isotope's tabulated quadrupole moment Q (Stone, IAEA, INDC(NDS)-0833, 2021). A site's number counts its element's sites in the structure's order.", "Spin–orbit coupling is left out, which can move the gradients at and beside U. In our tests it moved some heavy elements' by next to nothing, and Bi's in Bi₂Se₃ by over half.", "The remaining notes are on the crystal's structure and ground state.", "A partly filled 5f shell has several states in r²SCAN, and a calculation can end in one that is up to 0.1 eV per atom above the lowest, with another gap and another ranking of the magnetic orders. In our tests, r²SCAN's volumes for metals with moments on uranium ran from 4% too small to 7% too large.", "DFT can miss strong correlation in the 5f bands of uranium, so the real states at the Fermi level may be quite different.", "r²SCAN can give a metal moments that are too large, or that the real one lacks, and can choose the wrong order."], "caution": "Some of these results are doubtful; see the notes after them.", "structure": {"cell": {"a": 8.569, "c": 5.746}, "sites": [["U", "6g", 0.3871, 0, 0.25], ["Ti", "2b", 0, 0, 0], ["Ge", "4d", "1/3", "2/3", 0], ["Ge", "6g", 0.7406, 0, 0.25]], "relaxed_in": "r²SCAN", "starting_structure": "a calculated one from the Materials Project"}, "values": {"sites": {"U": {"Vzz_1e21_V_per_m2": null}, "Ti": {"Vzz_1e21_V_per_m2": -2.25, "asymmetry": 0.02, "Vzz_axis": "along c (towards a neighbouring Ti)", "isotope": "49Ti", "quadrupole_coupling_size_MHz": 13.5, "highest_NQR_line_MHz": 2.89}, "Ge1": {"Vzz_1e21_V_per_m2": 11.1, "asymmetry": 0.05, "isotope": "73Ge", "quadrupole_coupling_size_MHz": 52.4, "highest_NQR_line_MHz": 8.73}, "Ge2": {"Vzz_1e21_V_per_m2": -4.44, "asymmetry": 0.4, "isotope": "73Ge", "quadrupole_coupling_size_MHz": 21.1, "highest_NQR_line_MHz": 3.46}}}, "ground_state": {"method": "r²SCAN", "program": "dft", "energy_above_hull_meV_per_atom": 0, "magnetic_order": "ferrimagnetic"}, "notes_on_the_results": {"notes": ["In 10²¹ V/m², Vzz comes out as +11.5 (asymmetry 0.04) at U. That isn't given as a value, since the f shell may be partly filled, and this calculation can't be relied on for which of its orbitals are filled.", "Among the atoms of Ti, Vzz lies along 2 different directions.", "At Ge1 and Ge2, a coarser mesh of k-points may change the gradient by up to a quarter, or by 0.04 × 10²¹ V/m² where it is small.", "The gradients are those of the magnetic state, whose order, uneven filling of the orbitals or slight distortion can give a site a gradient or an asymmetry that the structure's symmetry forbids. Where it makes a site's atoms differ, the largest is given. Vzz runs from +10.5 to +11.5 at U and from −4.44 to −3.62 at Ge2. An NQR line leaves out the hyperfine field of that order, which would split it.", "The remaining notes are on the crystal's structure and ground state.", "The ground state's moments on uranium are the spins alone, without the orbital moments that spin–orbit coupling brings. The real moments on uranium, and their order, may be quite different, and in many such metals they vanish.", "In its magnetic order, a distortion strains the crystal by up to 0.3% and shifts atoms by up to 0.02 Å, which is averaged out in the structure that is given."]}, "run_times": {"this_property": ["r²SCAN single point with electric field gradients, 2 runs (18 atoms, spin-polarised): 2.6 min (240 k-points) and 5.0 min (576 k-points) on 16 vCPUs (AMD EPYC)."]}}